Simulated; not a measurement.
{"formula": "NiSb2", "space_group": "Pnnm", "property": "surface energy and work function", "of": {"face": "(0 1 0)", "termination": "Sb, with Ni at 0.89 Å beneath it as cut"}, "method": {"name": "r²SCAN on a slab", "program": "dft", "known_error": "In our r²SCAN tests, work functions were 0.2 eV too low on average and up to 0.7 (37 faces of 16 crystals), and five elements' mean surface energies within 21% of measurement; compounds' are untested."}, "notes": ["The slab has no spin, so any moment that Ni would take up at the face is left out.", "The surface stress is rough: in our test on one face of a metal, it went from 0.8 to 1.9 N/m with the mesh and the thickness.", "The cut breaks 10.0 Ni–Sb (2.54 Å) bonds per nm², for the two new faces together.", "The slab is bare and stoichiometric. A learned potential (PET-OMat) chose its cut and starting positions, from which r²SCAN relaxed it. A reconstruction may have been missed, and no other thickness was tried.", "The values leave out spin–orbit coupling."], "values": {"surface_energy_J_per_m2": 0.85, "work_function_eV": 4.63, "tensile_surface_stress_averaged_over_directions_N_per_m": 0.4, "outer_atoms_move_out_from_slab_middle_A": {"Sb": -0.01}}, "structure": {"cell": {"a": 5.164, "b": 6.31, "c": 3.891}, "sites": [["Ni", "2a", 0, 0, 0], ["Sb", "4g", 0.2209, 0.3598, 0]], "relaxed_in": "r²SCAN", "starting_structure": "a measured one from the Crystallography Open Database", "slab": {"atoms": 12, "thickness_A": 12.6, "surface_cell": {"a": 3.89, "b": 5.16, "gamma": 90.0}}}, "ground_state": {"method": "r²SCAN", "program": "dft", "energy_above_hull_meV_per_atom": 0, "magnetic_order": "none"}, "run_times": {"this_property": ["The learned potential PET-OMat, first guess at the structure, which DFT may not use (6 atoms): 12 s on 4 vCPUs (AMD EPYC).", "The learned potential PET-OMat, screening and relaxations of candidate slabs, 3 runs (at most 112 atoms): from 25 s (1 face) to 2.2 min (14 faces) on 16 vCPUs, summing to 3.0 min.", "r²SCAN relaxation in a fixed cell, 3 runs (cell with vacuum): from 28 s (12 atoms, 70 k-points, 6 steps) to 82 s (30 atoms, 36 k-points, 9 steps) on 16 vCPUs (AMD EPYC), summing to 2.6 min.", "r²SCAN single point, 5 runs: from 11 s (6 atoms, 1,694 k-points) to 50 s (36 atoms, 64 k-points, cell with vacuum) on 16 vCPUs (AMD EPYC), summing to 2.3 min.", "r²SCAN single point (12 atoms, 154 k-points, cell with vacuum): 80 s on 4 vCPUs (AMD EPYC).", "Together these used 2.2 vCPU-hours.", "These runs were for 3 cuts of its faces together."]}}